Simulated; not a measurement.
{"property": "migration barrier of a dopant or an impurity", "host": "Si2N2O", "host_structure": "orthorhombic", "guest": "Li", "defect": "interstitial Li", "charge": 1, "unpaired_electrons": 0, "choice_of_charge": "Only this charge was tried. It needn't be the stable one at a given Fermi level.", "definition": "The highest point of the lowest path that was found on which the guest can travel without end in at least one direction, counted from the defect's lowest form (a form is a relaxed local minimum), at a fixed charge and spin. As for diffusion in equilibrium, the path needn't pass through that form, though a guest that starts there has to get out of it first. The guest may take a host atom's site while that atom stays beside it (within 3.3 Å for the lowest form, unless the path has a lower one, and about 4.7 Å on the way, or 0.3 Å more in the larger cell). It leaves out the energy to form the defect, and any trapping at others.", "method": "Plane-wave PAW DFT in our DFT code, on the host's r²SCAN lattice, with the supercell fixed and all atoms free. Forms were relaxed from many starts and joined by climbing-image elastic bands, in r²SCAN at 420 eV, in 80 sites with one mean-value k-point. The search then went on from its low forms and hops in 240 sites with the Γ point. In all it took 67 relaxations and 14 bands in r²SCAN. r²SCAN's barrier is from single points on the deciding structures, at 520 eV with one mean-value k-point. HSE06's adds to each of those the change from r²SCAN to HSE06 in the 80-site cell, where both relaxed the forms and the bands. HSE06 had no search of its own. The barrier has no spin polarisation. Single points at 420 eV, with the searches' k-points, then tested the lowest form and the highest saddle against r²SCAN's triplet and, if that lay under 2.5 eV above, against a start with opposite spins. Warnings about magnetism can come from those. A charged cell has a uniform background, and no correction, which would nearly cancel in a barrier. There is no zero-point, thermal, spin–orbit or added dispersion term.", "known_errors": "Against measured barriers of interstitials, r²SCAN missed 13 in covalent semiconductors, mostly silicon, by 0.11 eV on average (at worst 0.75 too low); 5 of H, Li and He in TiO₂, SnO₂ and In₂O₃ by 0.42 eV on average (at worst 1.15 too low); and 10 loosely measured ones, most in nitrides, by 0.43 eV on average (at worst 1.15 too low). HSE06 did about as well. None was of a halogen or in HfO₂, ZrO₂ or Al₂O₃, and a measured barrier can include trapping or be along a harder direction. The search can miss a lower form or path. A second one, with other random starts and twice the effort, moved 3 of 97 barriers by over 0.1 eV. VASP, on the same structures, came within 0.02 eV of 18 r²SCAN barriers of closed-shell defects in hosts with a gap, on average, and 0.11 at worst.", "migration_barrier_eV": {"r2SCAN": 0.15, "HSE06": 0.11}, "r2SCAN_barrier_is_for_travel": "along [0 0 1]", "directions": {"about": "These are r²SCAN's as relaxed, and those by extent count from form A. Directions and planes are in the conventional cell, and stand for their equivalents, which together may span more dimensions than one path does. All but the lowest had a lighter search, and so are upper bounds.", "r2SCAN_barriers_by_extent_of_travel_eV": {"along [0 0 1]": 0.15, "within the (1 0 0) plane": 2.26}}, "path": {"about": "Structures and energies here are r²SCAN's as relaxed, before the final single points, and energies count from form A. A letter stands for all of a form's copies by symmetry, and a hop may be taken either way. Up to five of the lowest forms are listed, with those on the path. Other atoms than those named may lie well off their sites.", "forms": {"A": {"r2SCAN_energy_eV": 0.0, "is": "Li between the sites. Nearest to the guest are 2 O at 2.19 to 2.28 Å, 2 N at 2.35 Å and 1 O at 2.64 Å."}}, "hops": [{"hop": 1, "between": ["A", "A"], "largest_moves": "Li by 2.9 Å", "r2SCAN_energies_along_it_eV": [0.0, 0.01, 0.08, 0.15, 0.11, 0.04, 0.0], "is_the_highest": true}], "a_sequence_of_hops_that_repeats": [1], "at_the_highest_saddle": "Nearest to the guest are 2 O at 1.88 to 1.99 Å."}, "r2SCAN_as_relaxed_by_sites_in_the_supercell_eV": {"80": 0.15, "240": 0.15, "80, for the larger cell's form and saddle": 0.15}, "structures": {"about": "The cells are the host's r²SCAN ones. The atoms are those within 4.5 Å of the guest, in Å from it, as r²SCAN relaxed them. The saddle needn't lie beside the lowest form.", "space_group": "Cmc2_1 (36)", "conventional_cell_ang": [[8.884, 0.0, 0.0], [0.0, 5.501, 0.0], [0.0, 0.0, 4.856]], "supercell_ang": [[8.884, 11.003, 0.0], [8.884, -11.003, 0.0], [8.884, 0.0, -14.568]], "lowest_form": ["Li 0.00 0.00 0.00", "O 0.00 2.19 -0.11", "O 0.00 -0.82 2.13", "N 1.87 -1.27 -0.63", "N -1.87 -1.27 -0.63", "O 0.00 -0.79 -2.52", "Si 2.91 -0.07 0.10", "Si -2.91 -0.07 0.10", "N 2.50 1.43 -0.66", "N -2.50 1.43 -0.66", "N 2.49 0.08 1.76", "N -2.50 0.08 1.76", "Si 1.58 -1.17 -2.35", "Si -1.58 -1.17 -2.35", "Si 1.58 2.67 0.10", "Si -1.58 2.67 0.10", "O 0.00 -3.16 -0.16", "Si 1.58 -1.17 2.51", "Si -1.58 -1.17 2.51", "Si 1.57 -2.84 0.10", "Si -1.57 -2.84 0.10", "N 1.94 -2.68 1.77", "N -1.94 -2.68 1.77", "N 1.94 2.82 1.77", "N -1.95 2.82 1.77", "N 2.51 0.07 -3.09", "N -2.51 0.07 -3.09", "Si 2.88 1.58 -2.35", "Si -2.88 1.58 -2.35", "Si 2.88 1.59 2.53", "Si -2.88 1.59 2.53", "O 4.46 -0.43 -0.17", "O -4.46 -0.43 -0.17"], "highest_saddle": ["Li 0.00 0.00 0.00", "O 0.00 1.45 1.20", "O 0.00 -1.65 -1.11", "N -2.41 0.50 0.68", "N 2.41 0.50 0.68", "Si -1.60 -2.10 -0.97", "Si 1.60 -2.10 -0.97", "Si -1.59 1.81 1.48", "Si 1.60 1.81 1.48", "N -1.94 -2.22 0.71", "N 1.94 -2.22 0.71", "Si -2.87 0.68 -0.98", "Si 2.88 0.68 -0.98", "N -2.50 -0.84 -1.72", "N 2.50 -0.84 -1.72", "N -1.91 1.91 -1.71", "N 1.91 1.91 -1.71", "Si -2.87 -0.99 1.47", "Si 2.87 -0.99 1.47", "N -1.95 3.29 0.71", "N 1.95 3.29 0.71", "Si -1.57 3.44 -0.97", "Si 1.58 3.44 -0.97", "O 0.00 1.43 -3.64", "O 0.00 3.76 -1.20", "O 0.00 -1.74 3.62", "N -2.50 -0.83 3.14", "N 2.50 -0.83 3.14", "Si -1.57 1.77 -3.40", "Si 1.57 1.77 -3.40", "N -1.94 1.92 3.14", "N 1.95 1.92 3.14", "O 0.00 -4.05 1.21", "Si -1.57 -3.74 1.47", "Si 1.57 -3.74 1.47", "N -1.91 -3.60 -1.72", "N 1.91 -3.60 -1.72"]}, "warnings_in_any_run_including_those_set_aside": {"cutoff_below_recommended": "The cutoff of 420 eV is below the recommended 500 eV.", "lost_moment": "An atom or the cell lost its initial magnetic moment."}, "run_times": ["a first look at one charge, with several r²SCAN relaxations side by side, in our DFT code (81 atoms): 95 s on 16 vCPUs (AMD EPYC).", "a stretch of the search, which is many r²SCAN relaxations and elastic bands, in our DFT code, 2 runs (81 to 241 atoms): 907 to 1,031 s each on 16 vCPUs (AMD EPYC).", "r²SCAN single point, in our DFT code, 2 runs (81 atoms): 11 to 14 s each on 16 vCPUs (AMD EPYC).", "r²SCAN single point, at the higher cutoff and on the finer mesh, in our DFT code, 2 runs (241 atoms): 41 to 44 s each on 16 vCPUs (AMD EPYC).", "relaxations in r²SCAN and then in HSE06, in our DFT code (81 atoms): 49 s on 16 vCPUs (AMD EPYC).", "elastic bands in r²SCAN and then in HSE06, with their ends' relaxations, in our DFT code (81 atoms): 238 s on 16 vCPUs (AMD EPYC).", "HSE06 single point, in our DFT code (81 atoms): 38 s on 16 vCPUs (AMD EPYC).", "r²SCAN single points that test a closed shell against spin-polarised states, in our DFT code, 3 runs (81 to 241 atoms): 39 to 93 s each on 16 vCPUs (AMD EPYC)."]}